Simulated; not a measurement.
{"formula": "Tm2ZnS4", "space_group": "Pnma", "property": "band gap", "method": {"name": "HSE06, without phonons or spin–orbit coupling", "program": "our DFT code", "known_error": "In our tests on six semiconductors with 4f electrons in the core, HSE06's gap was narrower than the measured one, mostly an edge of absorption, by 0.35 eV on average and by up to 0.6."}, "notes": ["Real 4f levels can lie within the gap, and absorb light below it.", "The remaining notes are on the crystal's structure and ground state.", "Tm is calculated as trivalent, with its 4f electrons held in the core, so their moment and levels are left out. Its PAW file is pslibrary's, regenerated with an added f projector that was set by agreement with VASP.", "Tm's empty 4f level may really lie below the conduction band, and narrow the gap."], "caution": "The crystal's structure or ground state is in some doubt; see the notes after the results.", "structure": {"cell": {"a": 13.311, "b": 7.748, "c": 6.253}, "sites": [["Tm", "4a", 0, 0, 0], ["Tm", "4c", 0.2345, 0.25, 0.4962], ["Zn", "4c", 0.4084, 0.25, 0.912], ["S", "4c", 0.0707, 0.25, 0.7442], ["S", "4c", 0.4099, 0.25, 0.2761], ["S", "8d", 0.1681, 0.5121, 0.2436]], "relaxed_in": "r²SCAN", "starting_structure": "a measured one from the Crystallography Open Database"}, "values": {"band_gap_eV": 3.37, "gap_type": "direct", "valence_top_at": "Γ", "conduction_bottom_at": "Γ", "least_direct_gap_eV": 3.37}, "measured": ["Measured: band gap 3.6 eV (olivine type)."], "ground_state": {"method": "r²SCAN", "program": "our DFT code", "energy_above_hull_meV_per_atom": 10, "band_gap_eV": 2.78, "magnetic_order_without_4f_moments": "none"}, "notes_on_the_results": {"notes": ["The remaining notes are on the crystal's structure and ground state.", "Learned potentials relaxed some other structures of this formula and put them higher, and DFT didn't calculate them, so one may still be lower."]}, "run_times": {"this_property": ["Our DFT code, HSE06 single point with band energies (28 atoms, 18 k-points, bands at 5 k-points): 5.0 min on 32 vCPUs (AMD EPYC)."]}}